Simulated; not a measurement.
{"title": "HF breaking the Si–N back bond of (*N)₂SiF₂, with NH₃ as the proton's relay, on β-Si₃N₄(10-10) with 4.5 NH₂ and 4.5 NH per nm² (after 1 HF)", "sort": "cleavage of a back bond", "process": "chemical etching, by neutral molecules or atoms in a vacuum, with no ions, light or solvent", "equation": "(*N)₂SiF₂ + HF(g) + NH₃(g) → (*N)SiF₃ + *NH + NH₃(g)", "notation": "A star marks an atom that is bound to the rest of the solid, a dot a dangling bond, and (g) one molecule or atom in the gas.", "surface": "β-Si₃N₄(10-10) with 4.5 NH₂ and 4.5 NH per nm². On the reacting Si atom, F took the place of NH₂. The surface had already been through (*N)₃SiF + HF(g) → (*N)₂SiF₂ + *NH. Each earlier step gave the lowest such product that a search found, whatever its barrier.", "molecules": ["HF, hydrogen fluoride", "NH₃, ammonia"], "series": [{"series": "A molecule breaks one of a surface atom's bonds (the etchant: HF; the surface: β-Si₃N₄(10-10) with 4.5 NH₂ and 4.5 NH per nm²; the site: 1; the bond: to *N (a back bond); the atom's end groups: F₂; the atom's bonds to the solid: 2; the earlier steps: 1 × HF)", "what_changes": "the proton's relay", "here": "NH₃"}, {"series": "A molecule breaks one of a surface atom's bonds (the etchant: HF; the proton's relay: NH₃; the atom's end groups: F₂; the atom's bonds to the solid: 2; the earlier steps: 1 × HF; the kind of bond: one to the solid)", "what_changes": "the surface and its site, and where an atom has unlike bonds the one that breaks", "here": "β-Si₃N₄(10-10) with 4.5 NH₂ and 4.5 NH per nm²; site 1; (*N)₂SiF₂; bond to *N (a back bond)"}, {"series": "A molecule breaks one of a surface atom's bonds (the etchant: HF; the proton's relay: NH₃; the surface: β-Si₃N₄(10-10) with 4.5 NH₂ and 4.5 NH per nm²; the site: 1; the atom's end groups at first: F; the kind of bond: one to the solid; the earlier steps' gas: HF)", "what_changes": "the number of earlier steps on that atom", "here": "1, (*N)₂SiF₂, bond to *N (a back bond)"}], "method": {"slab": "The slab was cut from the bulk crystal, with six planes of Si. Its lowest layers are held at the bulk's places, and their cut bonds are capped with H. Its top was annealed with the learned potential PET-MAD-S 1.6, and r²SCAN+rVV10 then chose among several forms. For this record DFT relaxed all but the 48 held atoms of the slab's 120 (Si₃₆N₅₃H₂₉F₂), in a periodic cell of 11.56 by 11.56 Å at 98° (1.32 nm²) that is 25 Å high.", "dft": "Plane-wave PAW DFT, with a cutoff of 570 eV (around which the plane waves fade out), the Γ point alone, Gaussian smearing of 0.01 eV and a dipole correction. Each gas is one molecule in a box, at the same cutoff. Structures were converged on r²SCAN+rVV10's own forces, to 0.03 eV/Å unless a doubt says otherwise, by our optimiser, in which a learned potential only chooses the next point. Each energy is then a single point with a search for lower electronic states, magnetic ones included. The values in HSE06-D3(BJ), rev-vdW-DF2, RPBE and ωB97M-V are such single points on r²SCAN+rVV10's structures, and not those methods' own minima or saddles. RPBE has no dispersion term, so can put a state that dispersion binds, as it does a large adsorbed molecule, far too high.", "search": "Paths were searched with the potential PET-MAD (PET-MAD-S 1.6, learned from r²SCAN without spin), with D3(BJ) added. From 2 choices of reacting atoms it relaxed 155 poses with the bonds half made, tried to climb from 7 of them to saddles, and drove the bonds from 16 other starts, and found 3 paths, repeats included. 4 of the lowest paths were then tried in DFT. The record gives one that runs downhill from the gas if there is one, and otherwise the lowest, preferring those without side reactions. Each saddle has a negative curvature in DFT, and was followed down on both sides. A lower path, or another reaction altogether, may exist. Any barrier between the gas and the path's start wasn't searched for in DFT. Beside those counts, a second search from 23 new starts, with another learned potential, offered DFT two further paths. The path that is given came from it. The lowest product was also sought by a second search, from new starts. Adsorbed forms were then sought again, by 350 relaxations on PET-MAD, this time also keeping those in which a proton passes to a base. Some began on the nearby NH₂ groups, which was only tried for hydrogen halides. DFT relaxed 2 of the new forms, which gave the adsorbed complex.", "clusters": "A value “on a cluster” is the slab's in ωB97M-V, plus the named method's less ωB97M-V's on H17F3N6Si4, which is cut from each structure around the reacting atoms, with H on its 11 cut bonds. A gas is its own cluster. Those runs are the DFT code's, all-electron and scalar-relativistic, with the functionals in x2c-TZVPPall with added diffuse functions, and with no counterpoise correction. CCSD(T) is on restricted Hartree–Fock orbitals, with a frozen core and frozen natural orbitals, in x2c-TZVPPall, and MP2 adds the step to x2c-QZVPPall with diffuse functions, without extrapolating. Whatever the cluster leaves out, such as most of a molecule's binding by dispersion, stays the hybrid's. As a test of the cut, the change from r²SCAN+rVV10 to ωB97M-V in the reaction energy differs by 0.02 eV between cluster and slab, or 2% of that value. The lowest product has a cluster of its own, around its reacting atoms and any other changed bonds, which is cut from the surface before the step too. No test of that cut is given.", "zero_point_terms": "They are harmonic, from the vibrations of 14 atoms at and around the reacting bonds, with all the others held.", "warnings": "The optimiser's points go through the program's interface for dynamics, which can warn of a trajectory's energy whenever the search jumps to an unrelated structure. A real change of electronic state at a given structure shows against its single point, and is then listed as a doubt."}, "known_errors": ["Where 17 saddles from the same search were set against experiments, mostly for small molecules on silicon and metals, r²SCAN+rVV10's energy from the gas was off by 0.38 eV on average (70% of their mean size), and too low in 16. Against seven measured activation energies of eliminations from silanes, halodisilanes and germanes in the gas, r²SCAN+rVV10 with zero-point terms was off by 0.18 eV on average (8%), and missed our mark on the changes between like reactions (0.28 eV off, or about 100% of their mean size). On those molecules ωB97M-V (7%) and CCSD(T) (5%) met our marks. The highest step of one atom's removal didn't predict the measured activation energies of eight whole etches of Si and SiO₂, and missed our mark. Three of those, all by halogens or their atoms, had a stage for which no path to a stable product was found, and the other five were off by 0.8 eV on average (about 80%).", "In a random 44 steps with a whole barrier, a harder search from another seed moved that by a mean 0.04 eV (3%), and lowered no highest saddle by over 0.05 eV, but in two it found only a barrier 0.3 or 0.5 eV (5 or 48%) higher. Of eight with a partial or stray path, it lowered one by 1.05 eV (75% of those barriers' mean). Of 11 with no barrier, it gave a saddle in one. ", "Energies are electronic ones, extrapolated to no smearing, with no zero-point, thermal or entropy terms and no spin–orbit coupling. They hold for this slab and coverage, and the slab's size wasn't varied for this case.", "A lower adsorbed form may still lie nearby. ", "A surface that earlier steps prepared may not be in its lowest form. "], "doubts": ["Some of these results are doubtful; see the notes after them."], "reacting_bonds": {"mechanism_searched": "The reacting Si atom gains F, and the N atom from which it parts gains H. The proton goes by way of NH₃, which takes it and gives up one of its own.", "site_and_mechanism": "by a relay", "bonds_to_form": ["Si79–F121", "N123–H122", "N69–H124"], "bonds_to_break": ["F121–H122", "N123–H124", "Si79–N69"]}, "outcome": "Two saddles were found on the path.", "values": [{"quantity": "barrier, for a part of the step", "definition": "The energy of saddle 2 less that of the adsorbed complex. It's the path's largest rise from a minimum to a later saddle. The path itself starts 0.39 eV above the latter, and no barrier between those two was calculated.", "eV": {"r²SCAN+rVV10": 1.16, "CCSD(T) on a cluster": 1.21, "HSE06-D3(BJ)": 1.29, "rev-vdW-DF2": 1.28, "RPBE": 1.33, "ωB97M-V": 1.24}, "agreement": "The slab's 4 methods with dispersion span 0.13 eV, or 11% of r²SCAN+rVV10's value.", "zero_point_term_to_add_eV": {"r²SCAN+rVV10": -0.04}}, {"quantity": "saddle's energy from the gas, for a part of the step", "definition": "The energy of saddle 2 less that of the reactants apart. It's negative where the saddle lies below the gas's level.", "eV": {"r²SCAN+rVV10": -0.45, "CCSD(T) on a cluster": -0.1, "HSE06-D3(BJ)": -0.23, "rev-vdW-DF2": -0.26, "RPBE": 0.65, "ωB97M-V": -0.17}, "agreement": "The slab's 4 methods with dispersion agree on the sign, and span 0.28 eV, or 62% of r²SCAN+rVV10's value. RPBE, without dispersion, has the opposite sign to r²SCAN+rVV10.", "zero_point_term_to_add_eV": {"r²SCAN+rVV10": 0.14}}, {"quantity": "reverse barrier, for a part of the step", "definition": "The energy of saddle 2 less that of the path's end. It's the largest such rise on the way back from the path's end.", "eV": {"r²SCAN+rVV10": 1.09, "CCSD(T) on a cluster": 1.22, "HSE06-D3(BJ)": 1.23, "rev-vdW-DF2": 1.06, "RPBE": 1.32, "ωB97M-V": 1.24}, "agreement": "The slab's 4 methods with dispersion span 0.18 eV, or 17% of r²SCAN+rVV10's value.", "zero_point_term_to_add_eV": {"r²SCAN+rVV10": -0.07}}, {"quantity": "adsorption energy", "definition": "The energy of the adsorbed complex less that of the reactants apart. It's negative where the gas binds, and includes a proton's move to a base. Only places near the reacting sites were searched.", "eV": {"r²SCAN+rVV10": -1.61, "CCSD(T) on a cluster": -1.31, "HSE06-D3(BJ)": -1.53, "rev-vdW-DF2": -1.54, "RPBE": -0.68, "ωB97M-V": -1.4}, "agreement": "The slab's 4 methods with dispersion agree on the sign, and span 0.21 eV, or 13% of r²SCAN+rVV10's value. RPBE, without dispersion, has the same sign as r²SCAN+rVV10.", "zero_point_term_to_add_eV": {"r²SCAN+rVV10": 0.17}}, {"quantity": "reaction energy", "definition": "The energy of the products apart less that of the reactants apart. It's negative where the step releases energy. The surface after was relaxed from this path's end, and may not be in its lowest form.", "eV": {"r²SCAN+rVV10": -1.14, "CCSD(T) on a cluster": -0.94, "HSE06-D3(BJ)": -1.06, "rev-vdW-DF2": -0.96, "RPBE": -0.67, "ωB97M-V": -1.03}, "agreement": "The slab's 4 methods with dispersion agree on the sign, and span 0.18 eV, or 16% of r²SCAN+rVV10's value. RPBE, without dispersion, has the same sign as r²SCAN+rVV10.", "zero_point_term_to_add_eV": {"r²SCAN+rVV10": 0.13}}, {"quantity": "reaction energy to the lowest product found", "definition": "The same equation's energy, to the lowest product of a separate search over sites and conformers, which a learned potential proposed and DFT relaxed. No path to that product was calculated. This case's series take this value. Its route or site: by a relay. In it N67 is bonded to H124, Si80 and Si49; Si79 is bonded to F118, F119, F121, N69 and N104; F121 is bonded to Si79; H124 is bonded to N67. The lowest product also has Si79–N104 formed, which its energy includes.", "eV": {"r²SCAN+rVV10": -1.26, "CCSD(T) on a cluster": -1.06, "HSE06-D3(BJ)": -1.18, "rev-vdW-DF2": -1.08, "RPBE": -0.78, "ωB97M-V": -1.14}, "agreement": "The slab's 4 methods with dispersion agree on the sign, and span 0.18 eV, or 14% of r²SCAN+rVV10's value. RPBE, without dispersion, has the same sign as r²SCAN+rVV10."}, {"quantity": "reaction energy before anything leaves", "definition": "The energy of the path's end less that of the reactants apart.", "eV": {"r²SCAN+rVV10": -1.53, "CCSD(T) on a cluster": -1.32, "HSE06-D3(BJ)": -1.46, "rev-vdW-DF2": -1.33, "RPBE": -0.66, "ωB97M-V": -1.4}, "agreement": "The slab's 4 methods with dispersion agree on the sign, and span 0.20 eV, or 13% of r²SCAN+rVV10's value. RPBE, without dispersion, has the same sign as r²SCAN+rVV10.", "zero_point_term_to_add_eV": {"r²SCAN+rVV10": 0.21}}, {"quantity": "desorption energy of what leaves", "definition": "The energy of the products apart less that of the path's end. It includes the surface's relaxation afterwards, and no barrier to it was searched for.", "eV": {"r²SCAN+rVV10": 0.39, "CCSD(T) on a cluster": 0.37, "HSE06-D3(BJ)": 0.41, "rev-vdW-DF2": 0.37, "RPBE": 0.0, "ωB97M-V": 0.38}, "agreement": "The slab's 4 methods with dispersion agree on the sign, and span 0.04 eV, or 10% of r²SCAN+rVV10's value.", "zero_point_term_to_add_eV": {"r²SCAN+rVV10": -0.08}}], "notes": ["In the adsorbed complex a proton is already shared or has passed to a base, and no other bond has changed. That is the lowest state found before the highest saddle.", "Where two minima follow each other on the path, the saddle between them wasn't located. They can differ in conformation or in bonding.", "No rate is given, since the barrier or the vibrations that were calculated don't support one."], "states": {"about": "All of these are r²SCAN+rVV10's, unless a key names another method. An atom's number is its place in the cell, and a bonded neighbour is any atom within about 1.3 times the sum of the covalent radii, which at a saddle can be a mere contact. Energies count from the surface before the step, with any arriving gas far away. An imaginary wavenumber is from DFT's curvature along a direction that the optimiser's model gave, so its size is a lower limit. Stiff vibrations are the harmonic ones above 1300 cm⁻¹, of the atoms around the reacting bonds alone. A slab's gap and edges are those of the whole thin slab at its k-points, surface states and underside included, so they aren't the material's own. Where a molecule has no bound empty level, its LUMO is a state of its box. The dipole is the whole cell's, and is positive where its positive end is on top.", "in_order": [{"state": "the surface before the step", "is": "a minimum", "lengths_Å": {"Si79–N69": 1.72}, "bonded_neighbours_Å": {"N69": "Si79 1.72, Si81 1.75, Si51 1.76", "Si79": "F119 1.59, F118 1.60, N69 1.72, N67 1.72"}, "bader_charges_e": {"N69": -2.4, "Si79": 3.29}, "gap_eV": {"r²SCAN+rVV10": 4.11, "HSE06-D3(BJ)": 4.73}, "band_edges_from_the_vacuum_eV": {"r²SCAN+rVV10": {"highest_filled": -4.92, "lowest_empty": -0.81}, "HSE06-D3(BJ)": {"highest_filled": -5.58, "lowest_empty": -0.85}}, "dipole_e_Å": 0.47}, {"state": "the first arriving gas", "is": "a molecule of HF", "lengths_Å": {"F121–H122": 0.92}, "stiff_vibrations_per_cm": [4095], "bonded_neighbours_Å": {"F121": "H122 0.92", "H122": "F121 0.92"}, "bader_charges_e": {"F121": -0.72, "H122": 0.72}, "homo_lumo_gap_eV": {"r²SCAN+rVV10": 9.73, "HSE06-D3(BJ)": 10.74}}, {"state": "the second arriving gas", "is": "a molecule of NH₃", "lengths_Å": {"N123–H124": 1.01}, "stiff_vibrations_per_cm": [1670, 1671, 3475, 3592, 3594], "bonded_neighbours_Å": {"N123": "H126 1.01, H124 1.01, H125 1.01", "H124": "N123 1.01"}, "bader_charges_e": {"N123": -1.05, "H124": 0.35}, "homo_lumo_gap_eV": {"r²SCAN+rVV10": 6.23, "HSE06-D3(BJ)": 6.76}}, {"state": "the adsorbed complex", "is": "a minimum off the path, the lowest that was found before the step's heavy atoms react, which may lie at another site", "energy_eV": -1.61, "lengths_Å": {"N123–H122": 1.17, "F121–H122": 1.28, "N123–H124": 1.03, "F121–H102": 1.82, "H126–N104": 1.95}, "stiff_vibrations_per_cm": [1485, 1508, 1595, 1711, 1738, 3067, 3320, 3566], "bonded_neighbours_Å": {"H102": "N78 1.02", "N104": "H111 1.01, H114 1.02, Si81 1.73", "F121": "none", "H122": "N123 1.17", "N123": "H125 1.01, H124 1.03, H126 1.04, H122 1.17", "H124": "N123 1.03", "H126": "N123 1.04"}, "bader_charges_e": {"H102": 0.46, "N104": -1.62, "F121": -0.81, "H122": 0.6, "N123": -1.16, "H124": 0.46, "H126": 0.48, "sum over the atoms from the gas": -0.04}, "gap_eV": {"r²SCAN+rVV10": 4.24, "HSE06-D3(BJ)": 4.86}, "dipole_e_Å": 0.48}, {"state": "the path's start", "is": "a minimum", "energy_eV": -1.22, "lengths_Å": {"Si79–F121": 3.76, "N123–H122": 1.46, "N69–H124": 4.04, "F121–H122": 1.02, "N123–H124": 1.02, "Si79–N69": 1.72}}, {"state": "saddle 1", "is": "a saddle", "energy_eV": -0.82, "lengths_Å": {"Si79–F121": 2.24, "N123–H122": 1.1, "N69–H124": 3.73, "F121–H122": 1.39, "N123–H124": 1.05, "Si79–N69": 1.76}, "angles_deg": {"H122–F121–Si79": 142, "N69–Si79–F121": 82, "F121–H122–N123": 175, "H124–N123–H122": 107, "N123–H124–N69": 92, "Si79–N69–H124": 105}, "imaginary_wavenumber_per_cm": 182, "bonded_neighbours_Å": {"N69": "Si51 1.75, Si81 1.75, Si79 1.76", "Si79": "F119 1.59, F118 1.61, F121 2.24, N69 1.76, N67 1.81", "F121": "Si79 2.24", "H122": "N123 1.10", "N123": "H126 1.01, H125 1.04, H124 1.05, H122 1.10", "H124": "N123 1.05"}, "bader_charges_e": {"N69": -2.38, "Si79": 3.28, "F121": -0.82, "H122": 0.58, "N123": -1.18, "H124": 0.49}, "gap_eV": {"r²SCAN+rVV10": 4.28, "HSE06-D3(BJ)": 4.89}, "dipole_e_Å": 0.48}, {"state": "intermediate 1", "is": "a minimum", "energy_eV": -1.0, "lengths_Å": {"Si79–F121": 1.75, "N123–H122": 1.03, "N69–H124": 3.68, "F121–H122": 1.75, "N123–H124": 1.09, "Si79–N69": 1.85}}, {"state": "intermediate 2", "is": "a minimum", "energy_eV": -0.58, "lengths_Å": {"Si79–F121": 1.59, "N123–H122": 1.01, "N69–H124": 2.13, "F121–H122": 2.66, "N123–H124": 1.04, "Si79–N69": 2.9}}, {"state": "saddle 2", "is": "a saddle", "energy_eV": -0.45, "lengths_Å": {"Si79–F121": 1.58, "N123–H122": 1.01, "N69–H124": 1.41, "F121–H122": 2.28, "N123–H124": 1.26, "Si79–N69": 3.08}, "angles_deg": {"H122–F121–Si79": 144, "N69–Si79–F121": 69, "F121–H122–N123": 106, "H124–N123–H122": 113, "N123–H124–N69": 169, "Si79–N69–H124": 81}, "imaginary_wavenumber_per_cm": 917, "stiff_vibrations_per_cm": [1495, 1611, 1667, 1705, 3148, 3496, 3598], "bonded_neighbours_Å": {"N69": "Si81 1.68, Si51 1.70", "Si79": "F121 1.58, F119 1.58, F118 1.60, N67 1.70", "F121": "Si79 1.58", "H122": "N123 1.01", "N123": "H122 1.01, H125 1.02, H126 1.03, H124 1.26", "H124": "N123 1.26"}, "bader_charges_e": {"N69": -2.21, "Si79": 3.33, "F121": -0.88, "H122": 0.41, "N123": -1.13, "H124": 0.5}, "gap_eV": {"r²SCAN+rVV10": 4.05, "HSE06-D3(BJ)": 4.66}, "dipole_e_Å": 0.68}, {"state": "the path's end", "is": "a minimum", "energy_eV": -1.53, "lengths_Å": {"Si79–F121": 1.65, "N123–H122": 1.01, "N69–H124": 1.01, "F121–H122": 4.46, "N123–H124": 3.71, "Si79–N69": 3.5}, "stiff_vibrations_per_cm": [1651, 1686, 3401, 3506, 3539, 3577], "bonded_neighbours_Å": {"N69": "H124 1.01, Si81 1.70, Si51 1.71", "Si79": "F119 1.61, F118 1.61, F121 1.65, N67 1.77, N103 1.96", "F121": "Si79 1.65", "H122": "N123 1.01", "N123": "H122 1.01, H126 1.02, H125 1.02", "H124": "N69 1.01"}, "bader_charges_e": {"N69": -2.02, "Si79": 3.33, "F121": -0.87, "H122": 0.34, "N123": -1.12, "H124": 0.42}, "gap_eV": {"r²SCAN+rVV10": 4.07, "HSE06-D3(BJ)": 4.71}, "dipole_e_Å": 0.43, "other_bonds_since_the_reactants": "Si79–N103 formed"}, {"state": "the surface after the step", "is": "a minimum", "lengths_Å": {"Si79–F121": 1.65, "N69–H124": 1.01, "Si79–N69": 3.53}, "stiff_vibrations_per_cm": [3575], "bonded_neighbours_Å": {"N69": "H124 1.01, Si81 1.70, Si51 1.71", "Si79": "F118 1.61, F119 1.62, F121 1.65, N67 1.77, N103 1.95", "F121": "Si79 1.65", "H124": "N69 1.01"}, "bader_charges_e": {"N69": -2.02, "Si79": 3.33, "F121": -0.88, "H124": 0.41}, "gap_eV": {"r²SCAN+rVV10": 3.94, "HSE06-D3(BJ)": 4.57}, "band_edges_from_the_vacuum_eV": {"r²SCAN+rVV10": {"highest_filled": -4.85, "lowest_empty": -0.91}, "HSE06-D3(BJ)": {"highest_filled": -5.52, "lowest_empty": -0.95}}, "dipole_e_Å": 0.52, "other_bonds_since_the_reactants": "Si79–N103 formed"}, {"state": "the leaving gas", "is": "a molecule of NH₃", "lengths_Å": {"N123–H122": 1.01}, "stiff_vibrations_per_cm": [1669, 1669, 3474, 3591, 3592], "bonded_neighbours_Å": {"H122": "N123 1.01", "N123": "H122 1.01, H126 1.01, H125 1.01"}, "bader_charges_e": {"H122": 0.35, "N123": -1.05}, "homo_lumo_gap_eV": {"r²SCAN+rVV10": 6.23, "HSE06-D3(BJ)": 6.76}}]}, "structures": {"about": "Positions in Å of the reacting groups and the atoms that hold them, with the vacuum along +z. The minima and saddles are r²SCAN+rVV10's. The slab is periodic in its plane, so two bonded atoms may be printed a cell apart.", "the path's start": "Si51 1.69 11.86 11.33; N67 3.00 8.99 12.51; N69 0.86 10.88 12.52; Si79 1.90 9.89 13.48; Si81 -0.84 11.09 12.90; N103 3.28 7.03 14.57; F118 2.78 10.83 14.43; F119 1.14 8.99 14.54; F121 0.78 12.08 16.33; H122 0.42 12.97 15.98; N123 -0.17 14.16 15.38; H124 0.28 14.36 14.49; H125 -1.16 14.00 15.20; H126 -0.08 14.99 15.97", "saddle 1": "Si51 1.69 11.85 11.33; N67 2.97 9.02 12.53; N69 0.89 10.87 12.55; Si79 1.99 10.05 13.65; Si81 -0.82 11.06 12.88; N103 3.28 7.04 14.58; F118 3.25 10.63 14.46; F119 1.24 9.06 14.63; F121 1.24 11.63 15.05; H122 0.56 12.84 15.07; N123 0.03 13.80 14.99; H124 0.29 14.23 14.07; H125 -1.00 13.66 14.99; H126 0.30 14.42 15.75", "saddle 2": "Si51 1.67 11.83 11.37; N67 3.23 8.95 12.70; N69 0.84 11.07 12.64; Si79 3.04 9.64 14.24; Si81 -0.83 11.10 12.86; N103 3.24 6.78 14.52; F118 4.28 9.25 15.17; F119 1.74 9.18 15.03; F121 3.06 11.21 14.49; H122 1.79 13.00 15.09; N123 0.97 12.96 14.49; H124 1.00 12.01 13.67; H125 0.12 12.90 15.04; H126 0.93 13.79 13.86", "the path's end": "Si51 1.66 11.85 11.31; N67 3.19 8.97 12.65; N69 0.74 10.95 12.43; Si79 3.10 9.27 14.39; Si81 -0.90 11.13 12.88; N103 3.26 7.33 14.51; F118 4.49 9.37 15.21; F119 1.69 9.12 15.16; F121 2.94 10.92 14.35; H122 0.47 14.19 16.10; N123 0.14 13.61 15.34; H124 1.27 10.74 13.27; H125 -0.86 13.75 15.25; H126 0.56 13.95 14.48"}, "notes_on_the_results": {"doubts": ["Si79–N69 parted between intermediate 1 and intermediate 2, where no saddle was located, so the saddles given are those of other parts of the step.", "Intermediate 2 lies 0.43 eV above intermediate 1. No path up to it was converged, so a higher saddle may lie there.", "Another proposed path, which might be lower, came to nothing in DFT. It reacted in another way first."]}, "run_times": ["r²SCAN+rVV10 relaxation, with the learned potential PET-MAD choosing the steps, 22 runs (118 to 126 atoms): 37 to 143 s each on 16 vCPUs (AMD EPYC, AMD EPYC 9755, Intel Xeon).", "r²SCAN+rVV10 single point, with a search for lower electronic states, 27 runs (118 to 126 atoms): 32 to 177 s each on 16 vCPUs (AMD EPYC, AMD EPYC 9755, Intel Xeon, Intel Xeon 6975P-C).", "search for the lowest product with the learned potential PET-MAD and D3(BJ), 3 runs (120 to 126 atoms): 431 to 806 s each on 16 vCPUs (AMD EPYC, Intel Xeon).", "r²SCAN+rVV10 relaxation of a molecule in the DFT code, with the learned potential PET-MAD choosing the steps, 4 runs (2 to 4 atoms): 11 to 30 s each on 8 vCPUs (AMD EPYC).", "r²SCAN+rVV10 single point of a molecule in the DFT code, with a search for lower electronic states, 4 runs (2 to 4 atoms): 17 to 25 s each on 8 vCPUs (AMD EPYC).", "relaxations with the learned potential PET-MAD and D3(BJ) (120 atoms): 371 s on 8 vCPUs (Intel Xeon).", "search for the step's paths with the learned potential PET-MAD and D3(BJ) (126 atoms): 6,407 s on 16 vCPUs (Intel Xeon).", "starts for a second search with the learned potential PET-MAD and D3(BJ) (126 atoms): 370 s on 8 vCPUs (AMD EPYC).", "searches for saddles and their ends with a learned potential, and not DFT (126 atoms): 112 s on one shared H100.", "single points on a second search's paths with the learned potential PET-MAD and D3(BJ) (126 atoms): 191 s on 4 vCPUs (Intel Xeon).", "r²SCAN+rVV10 search for saddles and their ends in the DFT code, with the learned potential PET-MAD choosing the steps (126 atoms): 6,363 s on 16 vCPUs (Intel Xeon).", "first guesses at the step's saddles with the learned potential PET-MAD and D3(BJ) (122 atoms): 533 s on 16 vCPUs (AMD EPYC).", "relaxations with a learned potential, and not DFT (122 atoms): 33 s on one shared H100.", "checks of the proposed structures with the learned potential PET-MAD and D3(BJ) (122 atoms): 47 s on 8 vCPUs (AMD EPYC).", "rev-vdW-DF2 single point, with a search for lower electronic states, 3 runs (120 to 126 atoms): 44 to 54 s each on 16 vCPUs (AMD EPYC, Intel Xeon).", "RPBE single point, with a search for lower electronic states, 3 runs (120 to 126 atoms): 37 to 78 s each on 16 vCPUs (AMD EPYC, Intel Xeon).", "HSE06-D3(BJ) single point, with a search for lower electronic states, 3 runs (120 to 126 atoms): 15 to 22 s each on one H100.", "ωB97M-V single point, with a search for lower electronic states, 3 runs (120 to 126 atoms): 26 to 38 s each on one H100.", "rev-vdW-DF2 single point of a molecule in the DFT code, with a search for lower electronic states, 3 runs (2 to 4 atoms): 9 to 15 s each on 8 vCPUs (AMD EPYC).", "RPBE single point of a molecule in the DFT code, with a search for lower electronic states, 3 runs (2 to 4 atoms): 6 to 8 s each on 8 vCPUs (AMD EPYC).", "HSE06-D3(BJ) single point of a molecule in the DFT code, with a search for lower electronic states, 3 runs (2 to 4 atoms): 10 to 13 s each on 8 vCPUs (AMD EPYC).", "ωB97M-V single point of a molecule in the DFT code, with a search for lower electronic states, 3 runs (2 to 4 atoms): 30 to 43 s each on 8 vCPUs (AMD EPYC).", "rev-vdW-DF2 single points on 5 structures in the DFT code, with a search for lower electronic states (126 atoms): 369 s on 16 vCPUs (AMD EPYC).", "RPBE single points on 5 structures in the DFT code, with a search for lower electronic states (126 atoms): 240 s on 16 vCPUs (AMD EPYC).", "HSE06-D3(BJ) single points on 5 structures in the DFT code, with a search for lower electronic states (126 atoms): 83 s on one H100.", "ωB97M-V single points on 5 structures in the DFT code, with a search for lower electronic states (126 atoms): 154 s on one H100.", "r²SCAN+rVV10 force constants by finite differences in the DFT code, 7 runs (120 to 126 atoms): 511 to 1,366 s each on 16 vCPUs (AMD EPYC 9755, Intel Xeon 6975P-C).", "r²SCAN+rVV10 force constants by finite differences in the DFT code, 3 runs (2 to 4 atoms): 25 to 72 s each on 8 vCPUs (AMD EPYC).", "search for adsorbed complexes with the learned potential PET-MAD and D3(BJ), 3 runs (126 atoms): 891 to 1,058 s each on 16 vCPUs (AMD EPYC).", "single points of a molecule or a capped cluster in HSE06-D3(BJ), ωB97M-V, r²SCAN+rVV10, in a triple-zeta basis, in the DFT code, 11 runs (2 to 30 atoms): 3 to 50 s each on 8 vCPUs (AMD EPYC).", "CCSD(T) of a molecule or a capped cluster in a triple-zeta basis, with MP2 in a quadruple-zeta one, in the DFT code, 8 runs (24 to 30 atoms): 79 to 669 s each on 32 vCPUs (AMD EPYC).", "CCSD(T) of a molecule or a capped cluster in a triple-zeta basis, with MP2 in a quadruple-zeta one, in the DFT code, 3 runs (2 to 4 atoms): 4 s each on 8 vCPUs (AMD EPYC)."]}